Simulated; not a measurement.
{"formula": "IrAuZn2", "space_group": "I4/mmm", "property": "Mössbauer parameters", "of": {"nucleus": "197Au"}, "method": {"name": "r²SCAN", "program": "dft", "known_error": "Those of linear gold(I) were 11 to 38% too small, and those of square-planar gold(III) up to 1.9 mm/s off, most of all where the measured one is near zero."}, "notes": ["Spin–orbit coupling is left out, which can move the gradients at and beside Ir and Au. In our tests it moved some heavy elements' by next to nothing, and Bi's in Bi₂Se₃ by over half."], "caution": "The crystal's structure or ground state is in some doubt; see the notes after the results.", "values": {"sites": {"Au": {"isomer_shift_mm_per_s": null, "quadrupole_splitting_mm_per_s": 2.45, "Vzz_1e21_V_per_m2": 23.1, "asymmetry": 0, "Vzz_axis": "along c"}}}, "structure": {"cell": {"a": 4.055, "c": 7.016}, "sites": [["Ir", "2a", 0, 0, 0], ["Au", "2b", 0, 0, 0.5], ["Zn", "4d", 0, 0.5, 0.25]], "relaxed_in": "r²SCAN", "starting_structure": "a calculated one from the Alexandria database"}, "ground_state": {"method": "r²SCAN", "program": "dft", "energy_above_hull_meV_per_atom": 33, "magnetic_order": "none"}, "notes_on_the_results": {"notes": ["The parameters are for atoms at rest. Velocities are for the γ ray of 77.3 keV. The splitting has the sign of eQVzz, for the ground level's tabulated quadrupole moment Q of +547 mb (Stone, IAEA, INDC(NDS)-0833, 2021).", "At Au the isomer shift comes out as +1.55 mm/s.", "By Löwdin's projections in the DFT code, Au's d orbitals hold 9.71 electrons, and dxy + dx²−y² − (dxz + dyz)/2 − dz² is −0.05, with z along the axis of Vzz. These counts move charge from anions to cations, so they compare only between sites with like neighbours, and to about 0.03 electron. A positive imbalance makes Vzz more positive, but uneven p orbitals, which aren't counted, often outweigh it.", "The isomer shift is against a source in Pt, from the density at the nucleus by a straight line that is fitted to the measured shifts of 12 sites. It misses those by nearly a fifth of their range, so the shift isn't given as a value.", "The remaining notes are on the crystal's structure and ground state.", "Another structure of this formula, one from Alexandria in space group P4/mmm, lies 26 meV per atom below the crystal."]}, "run_times": {"this_property": ["r²SCAN single point with electric field gradients (4 atoms, 18,000 k-points): 39 s on 4 vCPUs (Intel Xeon).", "r²SCAN single point with electric field gradients on a coarser k-mesh as a check (4 atoms, 6,400 k-points): 17 s on 4 vCPUs (Intel Xeon).", "r²SCAN single point (4 atoms, 3,888 k-points): 26 s on 4 vCPUs (Intel Xeon).", "Together these used 5.5 vCPU-minutes."]}}